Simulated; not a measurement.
{"formula": "Sc2TiVO6", "space_group": "R3", "property": "electronic permittivity and Born charges", "method": {"name": "HSE06 perturbation theory, with the ions held, on the structure from r²SCAN+U (U = 1.4 eV on Ti and 1 eV on V), in its magnetic order and averaged over that order's domains", "program": "dft", "known_error": "In our tests of HSE06 on 15 magnetic insulators, beside four in which it gave no value or didn't finish, the electronic permittivity was typically 6% from the measured one, and no crystal's mean error was much over 10%, except in two compounds of Eu, whose values were 20 and 51% too high."}, "notes": ["The indices and the reflectance, at normal incidence, hold well below the gap and above the vibrations, and the polarisability is by Clausius and Mossotti's relation. A single permittivity is a mean over directions, and the single index and the reflectance follow from the mean electronic permittivity. The principal indices are listed lowest first, and the birefringence is their spread.", "Tensors have x along a and y in the plane of a and b, and a Born tensor is that of the atom at its site's listed position, with a row for each direction of the field. An element's sites are numbered in the structure's order.", "The structure's stability wasn't tested in HSE06.", "The remaining notes are on the crystal's structure and ground state.", "In our tests on oxides, the gap in r²SCAN with a U missed measured ones by 0.5 eV on average, and was about as often too wide as too narrow.", "r²SCAN+U can choose the wrong magnetic order, or give one to a crystal that really has none."], "caution": "Some of these results are doubtful; see the notes after them.", "structure": {"cell": {"a": 5.223, "c": 14.041}, "sites": [["Sc", "3a", 0, 0, 0], ["Sc", "3a", 0, 0, 0.4963], ["Ti", "3a", 0, 0, 0.2061], ["V", "3a", 0, 0, 0.7032], ["O", "9b", 0.0361, 0.3413, 0.2702], ["O", "9b", 0.0448, 0.6725, 0.7746]], "relaxed_in": "r²SCAN+U (U = 1.4 eV on Ti and 1 eV on V)", "starting_structure": "a calculated one from the Alexandria database"}, "values": {"electronic_permittivity": 5.57, "refractive_index": 2.36, "principal_refractive_indices": [2.342, 2.368, 2.368], "birefringence": 0.027, "reflectance_below_the_gap": 0.164, "electronic_polarisability_Å3_per_formula_unit": 15.9, "electronic_permittivity_tensor": [[5.61, 0, 0], [0, 5.61, 0], [0, 0, 5.48]], "born_charges_e": [{"site": "Sc1", "mean": 4.12, "tensor": [[4.18, 0.15, 0], [-0.15, 4.18, 0], [0, 0, 4.01]]}, {"site": "Sc2", "mean": 3.86, "tensor": [[4.09, 0.07, 0], [-0.07, 4.09, 0], [0, 0, 3.4]]}, {"site": "Ti", "mean": 5.59, "tensor": [[5.71, 0.25, 0], [-0.25, 5.71, 0], [0, 0, 5.36]]}, {"site": "V", "mean": 1.51, "tensor": [[1.5, 0.02, 0], [-0.02, 1.5, 0], [0, 0, 1.54]]}, {"site": "O1", "mean": -2.52, "tensor": [[-2.28, 0.36, 0.66], [0.57, -3.09, -0.67], [0.87, -0.84, -2.2]]}, {"site": "O2", "mean": -2.51, "tensor": [[-2.86, -0.26, -0.25], [-0.15, -2.1, 0.61], [-0.28, 0.57, -2.57]]}]}, "ground_state": {"method": "r²SCAN+U", "program": "dft", "energy_above_hull_meV_per_atom": 31, "magnetic_order": "antiferromagnetic"}, "notes_on_the_results": {"notes": ["Where the gap without exact exchange is narrow or closed, as it is here, HSE06's electronic permittivity can be far off."]}, "run_times": {"this_property": ["HSE06 single point (20 atoms, 36 k-points, spin-polarised): 2.2 min on 16 vCPUs (Intel Xeon).", "HSE06 DFPT permittivity and Born charges with their ground state (20 atoms, 36 k-points, further k-points of its own for the field's response, spin-polarised): 11 min on 32 vCPUs (Intel Xeon).", "Together these used 6.2 vCPU-hours."]}}